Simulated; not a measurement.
{"material": "amorphous TeO₂", "defect": "F in place of O", "method": "These results are calculated by density functional theory, in the hybrid HSE06 unless a key names another functional. The film is modelled by 6 periodic cells, with no surface, which were chosen from 8 for a low energy and a wide gap. First the learned potential PET-MAD-S 1.6 quenched them from the melt at about 50 K/ps, with springs to keep hot anions from pairing. r²SCAN then aged each by keeping whichever of over 100 local disturbances lowered it, and r²SCAN+rVV10 relaxed it to zero stress. Plain r²SCAN then relaxed its atoms once more. Each site is a random O atom of a cell. The film only relaxes about the defect, and isn't melted or annealed with it, so an impurity that was there during growth may be bonded otherwise. Our plane-wave PAW DFT code relaxed each charge at fixed volume and spin, first in r²SCAN (500 eV) from distorted starts and from the neighbouring charges' structures, and then in HSE06 (450 eV) from the best of those, at Γ. Spin–orbit coupling and zero-point motion are left out. Charged cells have Kumagai and Oba's correction, and vertical levels that of Gake et al., both in our own code, with the film's dielectric constants from perturbation theory in r²SCAN, at Γ in one to three of its cells.", "known_error": "In our tests, mostly on vacancies, H and main-group guests in oxides and nitrides, a site's thermodynamic level in HSE06 moved by 0.05 eV in VASP at the same structures (root mean square), by 0.2 in a cell four times as large, and by 0.2 with 60% more starts, which moved a mean of six sites by 0.1. Most hardly moved, and a few by 1 eV or more. Those starts moved HSE06's vertical levels by 0.4 eV, and formation energies in both HSE06 and r²SCAN by 0.2, apart from two sites in Si₃N₄. Where we compared them, HSE06's gaps of such cells lay from about 1.5 eV under measured ones (SiO₂ and AlN) to about 1 over (Nb₂O₅), so whether a level near an edge is in a real film's gap isn't settled.", "check_against_measurements": "In HSE06, eleven vertical levels in amorphous oxides were 0.9 eV from measured absorption, photoemission and detrapping energies (root mean square), which misses our bar of 0.6, though an absorption also has the attraction that these leave out. The error in a change was 1.2 eV, against 2.1 for predicting none. HSE06's thermodynamic levels in two silicate glasses failed against redox potentials in melts: under 80% of pairs were in order, and changes were worse than predicting none. A melt compensates each charge and these cells don't, and the errors follow the defect's charge, by about 1 eV for each unit.", "definitions": "A level is the Fermi level at which two relaxed charges are equal in energy, whatever barrier lies between them. A vertical level keeps the atoms of its first charge, and has no attraction between electron and hole. Each method's edges are its own highest filled and lowest empty levels of the same cell with nothing added. They can be tail states, and they and the film's own traps can lie on the miscoordinated atoms that a fast quench leaves. U is the level at which a charge gains an electron less that at which it loses one. It is given only at sites where every carrier is on or beside the defect, so its mean needn't be the difference of the mean levels. A carrier counts as spread if under about half of it lies in a sphere of 15 atoms' volume. So small a cell can't hold a shallow, hydrogen-like state. A state with no unpaired electron is spin-restricted. Each method has its own state of each charge, which is the lowest that it found, except that one with a spread carrier has to be 0.7 eV lower to count, and one with a carrier trapped elsewhere 0.5 eV. Charges that weren't tried can be lower, as the film itself can trap further carriers. A bond is any contact within 0.45 Å of the covalent radii's sum that no third atom bridges at over 80°. Formation energies have the Fermi level at the method's own valence edge, and exchange atoms with F₂ molecules and O₂ molecules. They leave out what the glass itself gained, where undoing the defect shows a gain. An atom's spin or share is that in its Voronoi cell.", "charges_tried": ["+1", "0", "−1"], "site": "5 of 6", "place_angstrom": [7.03, 4.69, 2.58], "bonds_of_the_O_that_was_there_in_r2scan": "Te at 1.92, Te at 1.94 Å", "the_host_cells_atoms_by_number_of_bonds_in_r2scan": {"O": {"1": 1, "2": 65, "3": 2}, "Te": {"3": 4, "4": 25, "5": 5}}, "structure_before_relaxing_made_from_the_r2scan_host": {"lattice_angstrom": [[12.574, 0.032, -0.291], [0.032, 11.665, -0.038], [-0.258, -0.028, 11.181]], "positions_angstrom": {"O1": [0.52, 10.68, 10.92], "O2": [9.91, 9.44, 11.04], "O3": [12.0, 6.35, 7.0], "O4": [8.89, 9.52, 8.34], "O5": [4.93, 3.18, 3.25], "O6": [6.46, -0.12, 7.55], "O7": [4.6, 9.56, 8.52], "O8": [0.68, 1.21, 1.85], "O9": [9.01, 0.64, 2.84], "O10": [11.09, 11.69, 1.12], "O11": [9.61, 11.72, 9.86], "O12": [6.36, 7.55, 6.19], "O13": [-0.22, 10.76, 5.29], "O14": [4.66, 12.08, 9.46], "O15": [1.42, 6.63, 9.07], "O16": [10.98, 7.54, 3.97], "O17": [11.36, 1.47, 5.53], "O18": [5.61, 6.87, 1.09], "O19": [1.68, 0.6, 4.21], "O20": [7.21, 0.38, 4.92], "O21": [8.12, 9.42, 5.86], "O22": [4.59, 0.65, 3.87], "O23": [3.28, 0.11, 6.55], "O24": [2.53, 8.53, 4.22], "O25": [6.28, 4.88, 5.24], "O26": [0.02, 3.37, 7.54], "O27": [4.79, 9.3, 2.68], "O28": [5.61, 9.98, 0.07], "O29": [5.69, 5.47, 7.79], "O30": [7.09, 2.93, 7.93], "O31": [1.32, 0.84, 9.11], "O32": [3.72, 7.37, 7.41], "O33": [8.34, 7.42, 3.87], "O34": [7.58, 5.13, 9.59], "O35": [7.89, 8.66, 1.48], "O36": [6.65, 11.11, 2.4], "O37": [5.49, 1.29, 0.87], "O38": [0.52, 7.61, 2.52], "O39": [2.51, 8.98, 1.06], "O40": [3.1, 2.18, 10.62], "O41": [5.11, 4.01, 11.7], "O42": [0.84, 6.34, 4.96], "O43": [9.68, 4.63, 2.77], "O44": [0.65, 10.22, 2.67], "O45": [10.0, 9.7, 2.61], "O46": [5.34, 10.16, 5.55], "O47": [10.81, 9.16, 6.41], "O48": [1.93, 9.74, 8.71], "O49": [10.05, 4.81, 7.82], "O50": [2.04, 5.76, 11.63], "O51": [7.14, 1.06, 10.08], "O52": [2.51, 4.11, 2.59], "O53": [10.71, 2.78, 1.19], "O54": [10.77, 4.08, 5.16], "O55": [1.33, 8.16, 6.81], "O56": [4.98, 7.26, 4.18], "O57": [8.3, 6.22, 0.66], "O58": [10.3, 7.45, 8.75], "O59": [10.53, 5.27, -0.52], "O60": [3.19, 4.52, 9.29], "O61": [9.31, 2.81, 9.74], "O62": [8.18, 2.91, 4.42], "O63": [10.93, 11.56, 7.61], "O64": [2.87, 2.57, 7.71], "O65": [3.0, 2.61, 5.1], "O66": [12.52, 3.76, 3.04], "O67": [0.62, 3.38, 0.46], "Te68": [6.67, 8.85, 4.73], "Te69": [9.38, 10.82, 1.13], "Te70": [9.65, 7.74, 2.56], "Te71": [0.66, 9.06, 1.11], "Te72": [5.09, 2.16, 10.44], "Te73": [8.06, 4.77, 4.2], "Te74": [10.74, 3.15, 3.32], "Te75": [2.0, 1.42, 6.29], "Te76": [3.09, 9.16, 7.18], "Te77": [2.12, -0.57, 10.08], "Te78": [0.92, 4.69, 1.84], "Te79": [2.96, 6.22, 10.08], "Te80": [5.95, 10.69, 9.18], "Te81": [5.45, 0.39, 5.89], "Te82": [9.3, 8.22, 6.93], "Te83": [7.28, 1.23, 3.2], "Te84": [7.06, 7.59, 0.18], "Te85": [10.67, 11.23, 5.78], "Te86": [1.27, 6.26, 6.94], "Te87": [11.96, 1.75, 0.25], "Te88": [10.88, 2.98, 6.72], "Te89": [5.0, 6.13, 6.02], "Te90": [8.67, 4.44, 11.09], "Te91": [3.6, 7.85, 2.86], "Te92": [8.45, 1.45, 8.8], "Te93": [0.02, 11.86, 3.44], "Te94": [11.26, 5.83, 8.82], "Te95": [3.37, 2.03, 3.28], "Te96": [0.31, 8.09, 4.4], "Te97": [7.46, 4.74, 7.73], "Te98": [5.14, 4.82, 2.17], "Te99": [10.5, 10.14, 9.27], "Te100": [1.91, 2.93, 9.31], "Te101": [4.96, 10.93, 1.55], "F102": [7.03, 4.69, 2.58]}}, "gap_in_hse06_ev": 3.88, "gap_in_r2scan_ev": 3.06, "levels": [{"charges": "+1/0", "above_valence_edge_in_hse06_ev": 2.39, "below_conduction_edge_in_hse06_ev": 1.49, "above_valence_edge_in_r2scan_ev": 1.9, "notes_on_hse06": ["Here the spin changes on the atoms beside the F, and hardly on the F itself."]}, {"charges": "0/−1", "above_valence_edge_in_hse06_ev": 2.07, "below_conduction_edge_in_hse06_ev": 1.81, "above_valence_edge_in_r2scan_ev": 1.51, "notes_on_hse06": ["Here the spin changes on the atoms beside the F, and hardly on the F itself."]}, {"charges": "+1/−1", "above_valence_edge_in_hse06_ev": 2.23, "below_conduction_edge_in_hse06_ev": 1.65, "above_valence_edge_in_r2scan_ev": 1.7}], "vertical_levels": [{"from_charge": "0", "to_charge": "+1", "above_valence_edge_in_hse06_ev": 0.35, "below_conduction_edge_in_hse06_ev": 3.53}, {"from_charge": "0", "to_charge": "−1", "above_valence_edge_in_hse06_ev": 3.12, "below_conduction_edge_in_hse06_ev": 0.76}], "u_by_charge_in_hse06_ev": {"0": -0.33}, "states_in_hse06": [{"charge": "+1", "unpaired_electrons": 0, "lowest_of_the_charges_tried_at_fermi_levels": "below 2.23 eV", "formation_energy_in_hse06_ev": -2.63, "formation_energy_in_r2scan_ev": -2.12, "correction_included_in_hse06_ev": 0.03, "bonds_of_the_added_F": "Te at 1.88 Å", "unpaired_electrons_tried_in_either_method": [0], "starts": {"HSE06": 1, "r²SCAN": 10}, "largest_force_ev_per_angstrom": 0.037, "relaxed_positions_of_atoms_that_moved_over_0.15_angstrom": {"O5": [4.61, 3.32, 3.13], "O15": [1.65, 6.56, 9.18], "O18": [5.5, 7.01, 0.97], "O25": [6.51, 4.88, 5.42], "O26": [0.14, 3.24, 7.41], "O28": [5.71, 10.1, 0.05], "O38": [0.69, 7.53, 2.54], "O41": [4.8, 3.97, 11.63], "O44": [0.49, 10.13, 2.65], "O50": [2.6, 5.62, 11.59], "O52": [2.39, 4.19, 2.35], "O54": [10.91, 4.06, 5.1], "O56": [5.04, 7.4, 4.24], "O57": [8.19, 6.16, 0.77], "O60": [3.26, 4.36, 9.12], "O64": [2.86, 2.37, 7.68], "O66": [12.47, 4.1, 2.81], "Te73": [8.21, 4.81, 4.35], "Te75": [1.98, 1.27, 6.29], "Te78": [0.76, 4.76, 1.54], "Te79": [3.3, 6.07, 9.88], "Te87": [11.86, 1.64, 0.27], "Te98": [4.28, 4.83, 1.89], "F102": [7.04, 4.88, 2.87]}}, {"charge": "0", "unpaired_electrons": 1, "carriers": "on or beside the defect", "formation_energy_in_hse06_ev": -0.24, "formation_energy_in_r2scan_ev": -0.22, "bonds_of_the_added_F": "Te at 1.96 Å", "atoms_with_most_spin": [{"atom": "Te73", "spin": 0.62, "from_the_added_atom_angstrom": 3.0, "bonds": "O at 1.88, O at 2.09, O at 2.16 Å"}], "unpaired_electrons_tried_in_either_method": [1], "starts": {"HSE06": 1, "r²SCAN": 16}, "largest_force_ev_per_angstrom": 0.025, "relaxed_positions_of_atoms_that_moved_over_0.15_angstrom": {"O1": [0.53, 10.45, 10.91], "O5": [4.68, 3.16, 3.25], "O7": [4.76, 9.49, 8.52], "O9": [8.95, 0.76, 2.76], "O11": [9.46, 11.72, 9.86], "O15": [1.58, 6.69, 9.01], "O16": [11.17, 7.73, 3.9], "O19": [1.64, 0.43, 4.15], "O22": [4.44, 0.57, 3.69], "O24": [2.73, 8.53, 4.23], "O25": [6.71, 4.94, 5.71], "O26": [0.08, 3.16, 7.54], "O27": [4.93, 9.36, 2.62], "O28": [5.72, 10.13, 0.0], "O29": [5.72, 5.57, 7.94], "O30": [7.23, 3.08, 7.86], "O31": [1.23, 0.51, 9.0], "O32": [3.89, 7.32, 7.33], "O33": [8.54, 7.56, 4.04], "O34": [7.44, 4.98, 9.83], "O36": [6.64, 11.25, 2.32], "O37": [5.34, 1.41, 0.84], "O38": [0.81, 7.52, 2.59], "O40": [2.9, 1.9, 10.52], "O41": [4.04, 4.14, 11.56], "O43": [9.84, 4.69, 2.88], "O44": [0.48, 10.07, 2.6], "O48": [2.11, 9.54, 8.78], "O49": [10.2, 4.71, 7.87], "O50": [1.63, 5.9, 11.54], "O51": [6.98, 1.21, 10.02], "O52": [2.5, 4.38, 2.56], "O54": [10.9, 4.03, 5.23], "O55": [1.5, 8.11, 6.79], "O56": [5.18, 7.33, 4.18], "O57": [8.28, 6.15, 0.9], "O60": [2.68, 4.31, 9.23], "O64": [2.69, 2.34, 7.74], "O65": [2.89, 2.43, 5.14], "Te70": [9.73, 7.86, 2.63], "Te71": [0.79, 8.87, 1.1], "Te72": [4.85, 2.1, 10.36], "Te75": [1.94, 1.21, 6.32], "Te77": [2.11, -0.73, 10.1], "Te79": [2.87, 5.93, 10.16], "Te89": [5.16, 6.18, 6.14], "Te91": [3.8, 7.87, 2.88], "Te95": [3.18, 1.9, 3.31], "Te96": [0.52, 8.1, 4.41], "Te97": [7.52, 4.91, 7.89], "Te98": [4.67, 4.69, 2.09], "Te100": [1.61, 2.63, 9.28], "F102": [6.51, 4.09, 1.74]}}, {"charge": "−1", "unpaired_electrons": 0, "carriers": "on or beside the defect", "lowest_of_the_charges_tried_at_fermi_levels": "above 2.23 eV", "formation_energy_in_hse06_ev": 1.83, "formation_energy_in_r2scan_ev": 1.29, "correction_included_in_hse06_ev": 0.06, "bonds_of_the_added_F": "Te at 1.94 Å", "other_minima": [{"uncorrected_energy_over_this_in_hse06_ev": 0.91, "unpaired_electrons": 2, "carriers": "some trapped elsewhere in the film"}], "unpaired_electrons_tried_in_either_method": [0, 2], "starts": {"HSE06": 2, "r²SCAN": 23}, "largest_force_ev_per_angstrom": 0.046, "relaxed_positions_of_atoms_that_moved_over_0.15_angstrom": {"O16": [11.14, 7.68, 3.95], "O18": [5.78, 6.68, 0.9], "O24": [2.7, 8.49, 4.2], "O25": [6.39, 4.82, 5.63], "O27": [4.94, 9.15, 2.59], "O29": [5.69, 5.57, 7.93], "O31": [1.25, 0.63, 9.05], "O33": [8.49, 7.6, 4.04], "O37": [5.25, 1.35, 0.92], "O38": [0.71, 7.57, 2.57], "O40": [2.89, 2.02, 10.55], "O41": [4.26, 4.07, 11.68], "O48": [2.07, 9.64, 8.81], "O50": [1.65, 5.83, 11.58], "O51": [7.06, 1.22, 10.07], "O52": [2.45, 4.23, 2.67], "O56": [5.05, 7.08, 4.15], "O57": [8.46, 6.17, 0.71], "O59": [10.62, 5.28, -0.64], "O60": [2.81, 4.38, 9.27], "O64": [2.7, 2.46, 7.69], "Te72": [4.83, 2.2, 10.51], "Te79": [2.84, 6.03, 10.18], "Te84": [7.26, 7.5, 0.15], "Te90": [8.81, 4.4, 11.03], "Te91": [3.73, 7.74, 2.88], "Te96": [0.49, 8.12, 4.4], "Te98": [5.31, 4.76, 2.04], "Te100": [1.66, 2.73, 9.24], "F102": [6.85, 3.78, 1.38]}}]}